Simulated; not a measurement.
{"material": "amorphous Zr₀.₉Sc₀.₁O₁.₉₅ on InAs", "family": "amorphous insulators on silicon, germanium and other cubic channels", "design": {"channel": "InAs", "host": "Zr", "guest": "Sc", "share": 0.1, "nitrogen": 0}, "what": "one periodic stack of amorphous Zr₀.₉Sc₀.₁O₁.₉₅ and InAs(001), with two interfaces", "formula": "In48Sc6Zr49As40O119", "method": "A stack is periodic, with two abrupt interfaces on InAs(001), and has no native oxide, interlayer, hydrogen or fixed charge. Both of the channel's faces end in In. The insulator has just enough extra anions to take the electrons of the faces' cut bonds. The insulator was melted and quenched between the faces by the learned potential PET-MAD, with every mass set to 25 u, under restraints that keep the channel whole, its back bonds free of anions, the anions apart and the film unpolarised. Then r²SCAN relaxed it for up to about eight steps at one k-point, with the channel's inner planes held, and lined up the two sides by the potentials at their atoms. The insulator's edges are medians over 6 cells of the glass alone, which PET-MAD quenched and r²SCAN relaxed. They are from PBE0 with 1/ε∞ of exact exchange, in one snapshot of PET-MAD's zero-point and 300 K vibrations. The channel's edges are HSE06's at r²SCAN's lattice, with the valence edge raised as spin–orbit coupling raises r²SCAN's. The code is our DFT code, but for the channel's lattice and spin–orbit shift and the glass's ε∞, which are VASP's.", "check_against_measurements": {"summary": "This method failed its check, against internal photoemission from one group on 12 channels and photoemission from seven groups on silicon. Between channels, a change in the insulator's conduction edge over the channel's valence edge was 0.68 eV off (root mean square), where 0.5 was allowed and predicting no change gives 0.70. A change of insulator was 0.69 eV off for electrons, against 0.64, and 0.87 for holes, against 0.92. Without silica, both were about twice as far off as predicting no change. Against internal photoemission, the conduction edges of insulators other than silica lay 0.5 eV too low on silicon, on average, and 0.5 eV too high on germanium. Barriers for holes were 0.7 eV too high on average, and Al₂O₃'s and HfO₂'s on silicon 0.9 to 2.3 eV too high. Nine of the alloy channels weren't compared, SiGe among them. The channel's gap, which the barrier for electrons subtracts, is unchecked, as are the density, the permittivity and the bonds.", "properties": {}}, "caveats": ["The potential feels no long-range field, and it sets where the ions near the interface end up, and so the interface's dipole. Melting eight pairs again in r²SCAN moved their mean barriers by up to 0.7 eV, and the standard errors leave that out.", "A stack has a gap if r²SCAN gives it over 0.3 eV at its one k-point. The others are averaged in, and the mean is unsound if they are the majority.", "By our own rule, a cell is partly crystallised if its cations' strongest Bragg peak is over half a perfect crystal's. Glassy ones have 0.15 to 0.4 of it, and some lie between.", "The hybrid's gaps of these glasses can miss those of real films by about 2 eV either way. Silica's is 9.9 eV against a measured 8.9 (Afanas'ev and Stesmans, 2000)."], "this_stack": {"electron_barrier_ev": 3.057, "hole_barrier_ev": 2.328, "r2scan_gap_at_one_k_point_ev": 1.242}, "mean_of_all_stacks": {"electron_barrier_ev": 2.881, "hole_barrier_ev": 2.504, "percent_with_a_gap": 100.0}, "partly_crystallised": false, "strongest_bragg_peak_of_the_cations": 0.269, "mean_atom_of_the_channel_faces": {"bonds_to_insulator_anions": 2.188, "bonds_to_insulator_cations": 0.062, "bonds_along_the_face": 0.0, "share_with_under_four_bonds": 0.0}, "largest_force_left_ev_angstrom": 0.301, "quench_ps": 13.8, "structure_from_learned_potential": {"lattice_angstrom": [[12.219, 0.0, 0.0], [0.0, 12.219, 0.0], [0.0, 0.0, 33.631]], "sites_fractional": [["In", 0.9829, 0.9713, 0.459], ["In", 0.3043, 0.2865, 0.4511], ["In", 0.0297, 0.5365, 0.4602], ["In", 0.2625, 0.7474, 0.4487], ["In", 0.5254, 0.0077, 0.457], ["In", 0.7179, 0.2247, 0.4589], ["In", 0.5312, 0.515, 0.4615], ["In", 0.7568, 0.7582, 0.4507], ["As", 0.134, 0.3837, 0.4152], ["As", 0.3932, 0.1267, 0.4098], ["As", 0.1303, 0.8809, 0.41], ["As", 0.398, 0.623, 0.4107], ["As", 0.6357, 0.3792, 0.4113], ["As", 0.8807, 0.1278, 0.4164], ["As", 0.63, 0.8799, 0.4069], ["As", 0.8865, 0.6265, 0.4107], ["In", 0.0052, 0.2544, 0.3674], ["In", 0.2572, 0.008, 0.3643], ["In", 0.006, 0.7542, 0.3633], ["In", 0.2543, 0.504, 0.3651], ["In", 0.508, 0.2567, 0.3633], ["In", 0.7582, 0.0083, 0.3644], ["In", 0.5061, 0.7549, 0.3625], ["In", 0.7579, 0.502, 0.3642], ["As", 0.125, 0.125, 0.3179], ["As", 0.375, 0.375, 0.3179], ["As", 0.125, 0.625, 0.3179], ["As", 0.375, 0.875, 0.3179], ["As", 0.625, 0.125, 0.3179], ["As", 0.875, 0.375, 0.3179], ["As", 0.625, 0.625, 0.3179], ["As", 0.875, 0.875, 0.3179], ["In", 0.0, 0.0, 0.2725], ["In", 0.25, 0.25, 0.2725], ["In", 0.0, 0.5, 0.2725], ["In", 0.25, 0.75, 0.2725], ["In", 0.5, 0.0, 0.2725], ["In", 0.75, 0.25, 0.2725], ["In", 0.5, 0.5, 0.2725], ["In", 0.75, 0.75, 0.2725], ["As", 0.125, 0.375, 0.2271], ["As", 0.375, 0.125, 0.2271], ["As", 0.125, 0.875, 0.2271], ["As", 0.375, 0.625, 0.2271], ["As", 0.625, 0.375, 0.2271], ["As", 0.875, 0.125, 0.2271], ["As", 0.625, 0.875, 0.2271], ["As", 0.875, 0.625, 0.2271], ["In", 0.0, 0.25, 0.1817], ["In", 0.25, 0.0, 0.1817], ["In", 0.0, 0.75, 0.1817], ["In", 0.25, 0.5, 0.1817], ["In", 0.5, 0.25, 0.1817], ["In", 0.75, 0.0, 0.1817], ["In", 0.5, 0.75, 0.1817], ["In", 0.75, 0.5, 0.1817], ["As", 0.125, 0.125, 0.1362], ["As", 0.375, 0.375, 0.1362], ["As", 0.125, 0.625, 0.1362], ["As", 0.375, 0.875, 0.1362], ["As", 0.625, 0.125, 0.1362], ["As", 0.875, 0.375, 0.1362], ["As", 0.625, 0.625, 0.1362], ["As", 0.875, 0.875, 0.1362], ["In", 0.0032, 0.0011, 0.0894], ["In", 0.2491, 0.2484, 0.0891], ["In", 0.9961, 0.502, 0.0905], ["In", 0.2473, 0.7531, 0.0911], ["In", 0.4943, 0.0055, 0.0925], ["In", 0.7562, 0.2444, 0.0903], ["In", 0.5033, 0.4965, 0.0916], ["In", 0.7479, 0.7504, 0.0908], ["As", 0.1172, 0.3728, 0.0444], ["As", 0.3732, 0.1192, 0.0416], ["As", 0.128, 0.8773, 0.0441], ["As", 0.3779, 0.624, 0.0494], ["As", 0.6183, 0.3595, 0.0449], ["As", 0.8895, 0.1362, 0.0408], ["As", 0.614, 0.8757, 0.0499], ["As", 0.867, 0.6227, 0.043], ["In", 0.9841, 0.2917, 0.9896], ["In", 0.2648, 0.9875, 0.9914], ["In", 0.0184, 0.7272, 0.0019], ["In", 0.2451, 0.5068, 0.0068], ["In", 0.5271, 0.2087, 0.997], ["In", 0.7546, 0.992, 0.0106], ["In", 0.481, 0.7607, 0.0028], ["In", 0.7514, 0.4725, 0.0019], ["O", 0.0079, 0.5729, 0.5219], ["O", 0.2958, 0.1086, 0.944], ["O", 0.8073, 0.3573, 0.6532], ["O", 0.1046, 0.002, 0.9582], ["Zr", 0.1461, 0.1207, 0.9171], ["O", 0.7305, 0.9246, 0.7183], ["O", 0.3817, 0.5155, 0.8446], ["O", 0.8953, 0.4274, 0.9698], ["O", 0.9033, 0.7782, 0.7129], ["Zr", 0.0991, 0.932, 0.5684], ["Zr", 0.2659, 0.2396, 0.7345], ["O", 0.082, 0.003, 0.8131], ["Zr", 0.9194, 0.2196, 0.7826], ["O", 0.5387, 0.9197, 0.8063], ["Zr", 0.7134, 0.4531, 0.8067], ["O", 0.1639, 0.629, 0.4758], ["O", 0.6646, 0.2486, 0.7109], ["Zr", 0.4365, 0.0196, 0.6467], ["O", 0.6633, 0.4558, 0.7439], ["Sc", 0.8612, 0.8759, 0.5421], ["Zr", 0.1398, 0.9344, 0.6786], ["O", 0.081, 0.2482, 0.7634], ["Zr", 0.4337, 0.3093, 0.6272], ["Zr", 0.7972, 0.434, 0.7071], ["O", 0.0435, 0.7883, 0.9418], ["Zr", 0.9781, 0.3697, 0.6372], ["Sc", 0.3966, 0.1441, 0.8954], ["O", 0.141, 0.6741, 0.8839], ["O", 0.628, 0.7207, 0.8912], ["O", 0.4575, 0.507, 0.7049], ["O", 0.3461, 0.1559, 0.6207], ["Zr", 0.723, 0.7649, 0.9386], ["Zr", 0.9828, 0.7037, 0.8856], ["O", 0.248, 0.211, 0.5001], ["O", 0.5901, 0.5759, 0.8076], ["Zr", 0.6578, 0.6273, 0.5419], ["Zr", 0.7234, 0.7516, 0.697], ["Zr", 0.5176, 0.3369, 0.5331], ["O", 0.9703, 0.9849, 0.6676], ["Zr", 0.3331, 0.4634, 0.908], ["O", 0.8994, 0.3488, 0.8882], ["O", 0.96, 0.5414, 0.8773], ["Zr", 0.1948, 0.9179, 0.7737], ["O", 0.7193, 0.7804, 0.6398], ["Zr", 0.9537, 0.9468, 0.9368], ["Sc", 0.8823, 0.0771, 0.6234], ["O", 0.2257, 0.8064, 0.5825], ["O", 0.2741, 0.2874, 0.7982], ["Sc", 0.6484, 0.1241, 0.5448], ["O", 0.2156, 0.8267, 0.7219], ["O", 0.8449, 0.6519, 0.9259], ["O", 0.8319, 0.5579, 0.7972], ["O", 0.7565, 0.1656, 0.5919], ["O", 0.9353, 0.6261, 0.628], ["O", 0.041, 0.974, 0.5159], ["O", 0.5348, 0.2169, 0.933], ["O", 0.2662, 0.0835, 0.7741], ["Zr", 0.5343, 0.6065, 0.8628], ["O", 0.2414, 0.14, 0.8683], ["Zr", 0.1494, 0.6808, 0.5351], ["Zr", 0.4089, 0.3555, 0.8208], ["Zr", 0.3116, 0.1715, 0.5491], ["O", 0.6933, 0.4203, 0.9441], ["Zr", 0.9404, 0.9441, 0.834], ["Zr", 0.5182, 0.5956, 0.75], ["O", 0.259, 0.0066, 0.5502], ["O", 0.0126, 0.0471, 0.8881], ["O", 0.3422, 0.6804, 0.6693], ["Zr", 0.577, 0.881, 0.8657], ["O", 0.8327, 0.0757, 0.9283], ["O", 0.8965, 0.3658, 0.7497], ["Zr", 0.3819, 0.8074, 0.7159], ["O", 0.7104, 0.9521, 0.5623], ["O", 0.5649, 0.3726, 0.6591], ["O", 0.9071, 0.8626, 0.8888], ["Zr", 0.8285, 0.4827, 0.9124], ["O", 0.6594, 0.0792, 0.4852], ["O", 0.8644, 0.0997, 0.8309], ["O", 0.5826, 0.3408, 0.8368], ["Zr", 0.5912, 0.3558, 0.9], ["O", 0.5607, 0.7285, 0.7129], ["O", 0.1433, 0.0154, 0.6214], ["O", 0.4766, 0.1583, 0.8238], ["O", 0.9903, 0.2022, 0.6319], ["O", 0.8725, 0.9037, 0.7809], ["O", 0.1439, 0.3482, 0.6467], ["O", 0.7717, 0.2894, 0.8056], ["O", 0.8005, 0.7261, 0.5512], ["Zr", 0.8915, 0.6987, 0.7757], ["Zr", 0.9042, 0.9651, 0.7205], ["O", 0.7994, 0.597, 0.6982], ["Zr", 0.8925, 0.1823, 0.885], ["O", 0.4588, 0.9331, 0.594], ["O", 0.7295, 0.7412, 0.7633], ["O", 0.6349, 0.0776, 0.7695], ["Zr", 0.302, 0.4944, 0.6851], ["O", 0.1852, 0.4088, 0.8889], ["Zr", 0.2246, 0.7447, 0.9382], ["O", 0.8398, 0.8735, 0.9741], ["O", 0.4521, 0.7493, 0.8519], ["O", 0.7136, 0.223, 0.8864], ["O", 0.2079, 0.4101, 0.728], ["Zr", 0.3647, 0.8829, 0.5459], ["O", 0.874, 0.1121, 0.7445], ["O", 0.5088, 0.4978, 0.9077], ["Zr", 0.2832, 0.7277, 0.8528], ["O", 0.6562, 0.6495, 0.4819], ["O", 0.5512, 0.5016, 0.5256], ["O", 0.3362, 0.8321, 0.9759], ["O", 0.0244, 0.7753, 0.5545], ["O", 0.363, 0.3205, 0.6885], ["O", 0.2047, 0.1344, 0.692], ["O", 0.1979, 0.7935, 0.8108], ["O", 0.6439, 0.0906, 0.9808], ["Zr", 0.9904, 0.6467, 0.6822], ["O", 0.9623, 0.7558, 0.8272], ["O", 0.1816, 0.247, 0.5797], ["O", 0.0314, 0.2279, 0.9346], ["O", 0.3179, 0.9164, 0.6667], ["O", 0.362, 0.9012, 0.767], ["Zr", 0.221, 0.6976, 0.6315], ["O", 0.4522, 0.9243, 0.5015], ["O", 0.7694, 0.5227, 0.5652], ["O", 0.59, 0.9578, 0.6511], ["O", 0.4682, 0.4153, 0.7707], ["O", 0.1567, 0.637, 0.9818], ["O", 0.3244, 0.4225, 0.9637], ["O", 0.0733, 0.4597, 0.8061], ["Zr", 0.1624, 0.178, 0.6345], ["Zr", 0.446, 0.0464, 0.7739], ["Zr", 0.6922, 0.8961, 0.7832], ["O", 0.625, 0.7019, 0.9773], ["O", 0.4945, 0.0156, 0.898], ["O", 0.0091, 0.6059, 0.7449], ["O", 0.0192, 0.4439, 0.5892], ["Zr", 0.6247, 0.8636, 0.6014], ["O", 0.8567, 0.8682, 0.4819], ["Sc", 0.1653, 0.1649, 0.815], ["O", 0.2674, 0.8433, 0.8924], ["Zr", 0.908, 0.5993, 0.5704], ["O", 0.0686, 0.9594, 0.734], ["O", 0.6679, 0.2756, 0.5161], ["Zr", 0.6398, 0.0732, 0.7037], ["O", 0.0236, 0.2417, 0.841], ["O", 0.485, 0.9934, 0.715], ["O", 0.5728, 0.287, 0.5914], ["O", 0.4331, 0.2008, 0.7433], ["O", 0.9398, 0.9651, 0.5852], ["O", 0.7636, 0.1045, 0.6652], ["Zr", 0.5225, 0.3384, 0.7181], ["O", 0.535, 0.1601, 0.6591], ["O", 0.326, 0.6337, 0.9153], ["O", 0.0952, 0.7856, 0.6555], ["O", 0.3841, 0.6769, 0.7551], ["O", 0.3313, 0.4519, 0.6292], ["Zr", 0.0491, 0.4063, 0.8599], ["O", 0.4108, 0.3175, 0.8841], ["O", 0.7062, 0.486, 0.8695], ["O", 0.2772, 0.7744, 0.5102], ["O", 0.5622, 0.7351, 0.5702], ["Zr", 0.0545, 0.4387, 0.749], ["Sc", 0.1969, 0.4136, 0.5926], ["Zr", 0.6473, 0.1739, 0.8235], ["O", 0.9713, 0.4634, 0.6887], ["O", 0.4371, 0.3649, 0.479], ["Zr", 0.6819, 0.2471, 0.6385], ["O", 0.479, 0.161, 0.5364], ["O", 0.3723, 0.3361, 0.5678], ["O", 0.6613, 0.0422, 0.8567], ["O", 0.2003, 0.5882, 0.5813], ["Zr", 0.6513, 0.0814, 0.9185], ["O", 0.1513, 0.581, 0.6688], ["O", 0.7235, 0.8516, 0.8375], ["O", 0.6649, 0.9117, 0.9215]]}, "structure_after_r2scan": {"lattice_angstrom": [[12.219, 0.0, 0.0], [0.0, 12.219, 0.0], [0.0, 0.0, 33.631]], "sites_fractional": [["In", 0.977, 0.9752, 0.4581], ["In", 0.2884, 0.288, 0.4482], ["In", 0.0116, 0.5406, 0.4579], ["In", 0.2566, 0.747, 0.4477], ["In", 0.4993, 0.0441, 0.4688], ["In", 0.7174, 0.2226, 0.4581], ["In", 0.5224, 0.518, 0.4576], ["In", 0.7417, 0.7704, 0.4499], ["As", 0.1227, 0.3893, 0.4135], ["As", 0.3853, 0.1307, 0.4089], ["As", 0.1255, 0.8817, 0.4095], ["As", 0.3918, 0.6263, 0.4084], ["As", 0.6349, 0.3793, 0.4109], ["As", 0.8765, 0.1276, 0.4145], ["As", 0.6104, 0.8983, 0.4115], ["As", 0.8728, 0.6357, 0.4096], ["In", 0.003, 0.2531, 0.3668], ["In", 0.2543, 0.0051, 0.3644], ["In", 0.0041, 0.7535, 0.3635], ["In", 0.2521, 0.5037, 0.3648], ["In", 0.5079, 0.2568, 0.3638], ["In", 0.7506, 0.0019, 0.3658], ["In", 0.5112, 0.7613, 0.3639], ["In", 0.7557, 0.5026, 0.3639], ["As", 0.125, 0.125, 0.3179], ["As", 0.375, 0.375, 0.3179], ["As", 0.125, 0.625, 0.3179], ["As", 0.375, 0.875, 0.3179], ["As", 0.625, 0.125, 0.3179], ["As", 0.875, 0.375, 0.3179], ["As", 0.625, 0.625, 0.3179], ["As", 0.875, 0.875, 0.3179], ["In", 0.0, 0.0, 0.2725], ["In", 0.25, 0.25, 0.2725], ["In", 0.0, 0.5, 0.2725], ["In", 0.25, 0.75, 0.2725], ["In", 0.5, 0.0, 0.2725], ["In", 0.75, 0.25, 0.2725], ["In", 0.5, 0.5, 0.2725], ["In", 0.75, 0.75, 0.2725], ["As", 0.125, 0.375, 0.2271], ["As", 0.375, 0.125, 0.2271], ["As", 0.125, 0.875, 0.2271], ["As", 0.375, 0.625, 0.2271], ["As", 0.625, 0.375, 0.2271], ["As", 0.875, 0.125, 0.2271], ["As", 0.625, 0.875, 0.2271], ["As", 0.875, 0.625, 0.2271], ["In", 0.0, 0.25, 0.1817], ["In", 0.25, 0.0, 0.1817], ["In", 0.0, 0.75, 0.1817], ["In", 0.25, 0.5, 0.1817], ["In", 0.5, 0.25, 0.1817], ["In", 0.75, 0.0, 0.1817], ["In", 0.5, 0.75, 0.1817], ["In", 0.75, 0.5, 0.1817], ["As", 0.125, 0.125, 0.1362], ["As", 0.375, 0.375, 0.1362], ["As", 0.125, 0.625, 0.1362], ["As", 0.375, 0.875, 0.1362], ["As", 0.625, 0.125, 0.1362], ["As", 0.875, 0.375, 0.1362], ["As", 0.625, 0.625, 0.1362], ["As", 0.875, 0.875, 0.1362], ["In", 0.0034, 0.0006, 0.0885], ["In", 0.2491, 0.2471, 0.0879], ["In", 0.9954, 0.501, 0.0892], ["In", 0.2466, 0.7534, 0.0903], ["In", 0.4921, 0.007, 0.0911], ["In", 0.7561, 0.2431, 0.0895], ["In", 0.5028, 0.4967, 0.0911], ["In", 0.7479, 0.7491, 0.0904], ["As", 0.113, 0.3667, 0.0425], ["As", 0.3645, 0.1138, 0.0386], ["As", 0.1252, 0.8747, 0.0423], ["As", 0.3763, 0.6222, 0.0481], ["As", 0.6111, 0.3531, 0.0447], ["As", 0.8875, 0.1326, 0.0394], ["As", 0.6076, 0.8694, 0.0497], ["As", 0.8585, 0.6156, 0.0414], ["In", 0.985, 0.2831, 0.9843], ["In", 0.2566, 0.9811, 0.9854], ["In", 0.0084, 0.7243, 0.0024], ["In", 0.2415, 0.5031, 0.0061], ["In", 0.5163, 0.2085, 0.9943], ["In", 0.7461, 0.989, 0.0116], ["In", 0.4747, 0.7594, 0.0001], ["In", 0.7462, 0.4586, 0.0006], ["O", 0.9875, 0.5763, 0.5191], ["O", 0.2916, 0.0943, 0.9378], ["O", 0.7868, 0.3605, 0.648], ["O", 0.0904, 0.998, 0.9575], ["Zr", 0.1435, 0.1003, 0.9115], ["O", 0.71, 0.9286, 0.7153], ["O", 0.3754, 0.5042, 0.8413], ["O", 0.8886, 0.4175, 0.9681], ["O", 0.8808, 0.7761, 0.708], ["Zr", 0.0909, 0.9416, 0.5617], ["Zr", 0.2466, 0.2464, 0.7312], ["O", 0.0441, 0.0308, 0.8033], ["Zr", 0.9023, 0.2135, 0.7789], ["O", 0.5285, 0.9201, 0.8003], ["Zr", 0.6988, 0.4553, 0.8045], ["O", 0.1426, 0.6382, 0.4717], ["O", 0.6566, 0.2668, 0.7059], ["Zr", 0.4194, 0.0232, 0.6491], ["O", 0.644, 0.4607, 0.7415], ["Sc", 0.8439, 0.8713, 0.5416], ["Zr", 0.1184, 0.9294, 0.6724], ["O", 0.0614, 0.2526, 0.7583], ["Zr", 0.4174, 0.3055, 0.6223], ["Zr", 0.7732, 0.4261, 0.7044], ["O", 0.0228, 0.7808, 0.9418], ["Zr", 0.9557, 0.3629, 0.6349], ["Sc", 0.393, 0.1282, 0.8824], ["O", 0.1291, 0.6888, 0.8807], ["O", 0.6128, 0.7378, 0.8795], ["O", 0.4367, 0.5034, 0.7011], ["O", 0.3325, 0.1527, 0.6179], ["Zr", 0.7072, 0.7777, 0.9286], ["Zr", 0.9659, 0.7059, 0.8841], ["O", 0.2304, 0.2094, 0.4964], ["O", 0.5726, 0.5766, 0.8064], ["Zr", 0.6353, 0.6321, 0.5393], ["Zr", 0.7019, 0.7424, 0.6958], ["Zr", 0.5047, 0.3354, 0.526], ["O", 0.9438, 0.973, 0.6608], ["Zr", 0.325, 0.4631, 0.9031], ["O", 0.9023, 0.3511, 0.8889], ["O", 0.9531, 0.5441, 0.8766], ["Zr", 0.1659, 0.9394, 0.7685], ["O", 0.6862, 0.775, 0.6391], ["Zr", 0.9428, 0.9426, 0.9351], ["Sc", 0.8688, 0.0755, 0.6187], ["O", 0.2054, 0.8046, 0.5791], ["O", 0.2537, 0.2947, 0.7945], ["Sc", 0.6465, 0.1343, 0.5461], ["O", 0.1819, 0.8217, 0.7218], ["O", 0.8235, 0.652, 0.9212], ["O", 0.8159, 0.5599, 0.7942], ["O", 0.7573, 0.1758, 0.5878], ["O", 0.9129, 0.6257, 0.6229], ["O", 0.0612, 0.9976, 0.5089], ["O", 0.534, 0.2145, 0.9311], ["O", 0.2466, 0.0923, 0.7695], ["Zr", 0.5015, 0.6172, 0.8582], ["O", 0.231, 0.1366, 0.8622], ["Zr", 0.129, 0.6865, 0.5312], ["Zr", 0.3964, 0.3454, 0.8172], ["Zr", 0.2984, 0.1689, 0.5444], ["O", 0.6832, 0.4221, 0.9431], ["Zr", 0.9047, 0.9446, 0.8318], ["Zr", 0.4938, 0.5869, 0.749], ["O", 0.2592, 0.0036, 0.5487], ["O", 0.999, 0.0338, 0.8835], ["O", 0.3151, 0.6744, 0.6667], ["Zr", 0.5448, 0.8963, 0.8609], ["O", 0.831, 0.0814, 0.9279], ["O", 0.8768, 0.3594, 0.7453], ["Zr", 0.3418, 0.795, 0.7162], ["O", 0.6971, 0.9559, 0.5649], ["O", 0.5467, 0.3747, 0.6502], ["O", 0.8785, 0.8587, 0.889], ["Zr", 0.8202, 0.4821, 0.9111], ["O", 0.6598, 0.0806, 0.4861], ["O", 0.8351, 0.1073, 0.8303], ["O", 0.574, 0.3343, 0.8338], ["Zr", 0.5821, 0.3606, 0.8973], ["O", 0.5439, 0.7171, 0.7139], ["O", 0.1263, 0.0172, 0.6181], ["O", 0.4496, 0.1654, 0.8193], ["O", 0.9769, 0.1979, 0.6297], ["O", 0.8684, 0.8969, 0.7747], ["O", 0.1232, 0.3486, 0.643], ["O", 0.7591, 0.2918, 0.8021], ["O", 0.7844, 0.7187, 0.5482], ["Zr", 0.8784, 0.7009, 0.7729], ["Zr", 0.8848, 0.962, 0.7154], ["O", 0.7786, 0.5927, 0.6942], ["Zr", 0.8913, 0.1879, 0.8826], ["O", 0.4379, 0.9295, 0.5969], ["O", 0.7165, 0.746, 0.7631], ["O", 0.6192, 0.0898, 0.7685], ["Zr", 0.2807, 0.4907, 0.6793], ["O", 0.1771, 0.4131, 0.8843], ["Zr", 0.2104, 0.735, 0.939], ["O", 0.8179, 0.8799, 0.9695], ["O", 0.4208, 0.7567, 0.8464], ["O", 0.7191, 0.228, 0.8856], ["O", 0.188, 0.4124, 0.7233], ["Zr", 0.359, 0.8707, 0.5464], ["O", 0.8471, 0.1085, 0.7405], ["O", 0.5026, 0.504, 0.9035], ["Zr", 0.2558, 0.7802, 0.8555], ["O", 0.6439, 0.6531, 0.4795], ["O", 0.5341, 0.5026, 0.5213], ["O", 0.3266, 0.8218, 0.9745], ["O", 0.0107, 0.7943, 0.5449], ["O", 0.344, 0.3216, 0.6825], ["O", 0.1907, 0.1421, 0.6883], ["O", 0.1656, 0.8357, 0.8132], ["O", 0.6401, 0.0938, 0.9817], ["Zr", 0.9659, 0.6423, 0.678], ["O", 0.9384, 0.7576, 0.8265], ["O", 0.1735, 0.2506, 0.5765], ["O", 0.0342, 0.215, 0.9294], ["O", 0.2978, 0.9168, 0.6677], ["O", 0.3372, 0.908, 0.762], ["Zr", 0.1966, 0.692, 0.6271], ["O", 0.4429, 0.9179, 0.5019], ["O", 0.7383, 0.5171, 0.5631], ["O", 0.5768, 0.9726, 0.649], ["O", 0.4537, 0.4118, 0.7671], ["O", 0.1458, 0.6319, 0.9822], ["O", 0.3185, 0.431, 0.96], ["O", 0.0491, 0.461, 0.8015], ["Zr", 0.1506, 0.1792, 0.6316], ["Zr", 0.4268, 0.052, 0.7696], ["Zr", 0.6805, 0.9028, 0.7777], ["O", 0.6079, 0.7174, 0.9666], ["O", 0.4103, 0.9682, 0.8764], ["O", 0.9898, 0.6062, 0.7402], ["O", 0.9909, 0.4363, 0.5855], ["Zr", 0.6023, 0.8692, 0.6015], ["O", 0.8496, 0.8747, 0.4819], ["Sc", 0.145, 0.1717, 0.8113], ["O", 0.2227, 0.8693, 0.9022], ["Zr", 0.8823, 0.5814, 0.5675], ["O", 0.0503, 0.9748, 0.7252], ["O", 0.6598, 0.2811, 0.5134], ["Zr", 0.6284, 0.084, 0.702], ["O", 0.0077, 0.2454, 0.8371], ["O", 0.4737, 0.0093, 0.7127], ["O", 0.5566, 0.2508, 0.5852], ["O", 0.4138, 0.2082, 0.7401], ["O", 0.9298, 0.9781, 0.5756], ["O", 0.7463, 0.1108, 0.6606], ["Zr", 0.502, 0.3401, 0.7125], ["O", 0.5179, 0.1703, 0.661], ["O", 0.315, 0.6406, 0.9102], ["O", 0.074, 0.7798, 0.6521], ["O", 0.3562, 0.6669, 0.7532], ["O", 0.311, 0.4483, 0.6226], ["Zr", 0.0394, 0.4112, 0.8563], ["O", 0.4041, 0.3163, 0.8817], ["O", 0.706, 0.4701, 0.8673], ["O", 0.2711, 0.7641, 0.5091], ["O", 0.537, 0.7473, 0.5643], ["Zr", 0.0328, 0.4355, 0.7448], ["Sc", 0.1684, 0.4162, 0.5899], ["Zr", 0.6392, 0.1786, 0.8225], ["O", 0.9491, 0.4601, 0.6853], ["O", 0.425, 0.3669, 0.4736], ["Zr", 0.6666, 0.2478, 0.6341], ["O", 0.4613, 0.1588, 0.5206], ["O", 0.3703, 0.3277, 0.5622], ["O", 0.5881, 0.0749, 0.8658], ["O", 0.1718, 0.5871, 0.5768], ["Zr", 0.6632, 0.0946, 0.921], ["O", 0.1273, 0.5731, 0.6617], ["O", 0.7289, 0.9156, 0.8333], ["O", 0.636, 0.9279, 0.9164]]}, "definitions": "The barrier for holes is the channel's valence edge less the insulator's, and that for electrons is the insulator's conduction edge less the channel's. By our own rule, the glass's valence edge passes over one filled level for every 20 anions, which in oxides usually puts it 0.2 to 0.7 eV under the highest, and with nitrogen can put it further. Its conduction edge passes over up to as many empty levels that are spread over fewer than ten atoms.", "run_times": ["r²SCAN and HSE06 on the channel's crystal in our DFT code (8 atoms): 52 s on 16 vCPUs (AMD EPYC).", "melt, quench and vibrations of the glass with PET-MAD, 6 runs (103 atoms): 1,187 to 2,094 s each on 4 vCPUs (AMD EPYC, Intel Xeon).", "r²SCAN relaxation of the glass in our DFT code, 6 runs (103 atoms): 127 to 1,680 s each on 16 vCPUs (AMD EPYC, Intel Xeon).", "levels of the glass in our DFT code, once with HSE06 and twice with dielectric-dependent PBE0, 6 runs (103 atoms): 206 to 635 s each on 16 vCPUs (AMD EPYC, Intel Xeon).", "melt and quench of the insulator on the channel with PET-MAD, 10 runs (262 atoms): 1,004 to 2,308 s each on 16 vCPUs (AMD EPYC).", "r²SCAN relaxation of the stack in our DFT code, 10 runs (262 atoms): 303 to 997 s each on 16 vCPUs (AMD EPYC, Intel Xeon)."]}